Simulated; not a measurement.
{"material": "amorphous Al₄₅B₂₅Ba₂₁Si₉ oxide", "family": "silicate glasses and oxynitrides", "design": {"base": "Al", "second": "Ba", "second_percent": 21, "third": "B", "third_percent": 25, "fourth": "Si", "fourth_percent": 9, "nitrogen": 0}, "nominal_atomic_percent": {"Al": 18.44, "B": 10.25, "Ba": 8.61, "O": 59.02, "Si": 3.69}, "method": "One cell of this glass, which learned potentials quenched from the melt and DFT then relaxed. One cell's values scatter about the glass's. Springs kept the hot anions from pairing. So fast a quench leaves more disorder than a real glass has, and the composition may really crystallise or unmix. VASP then calculated the cells in r²SCAN+rVV10 at one k-point, without spin. A cell counts as relaxed if no force is over 0.15 eV/Å. A learned potential proposes how the ions follow a strain or a field, and directions in which it slides are pinned. That can leave one cell's modulus a fifth too high. The moduli are Voigt's averages, an upper bound. Neighbours are counted within 1.32 times the cation's usual distance to its three nearest anions, and their means are over the cations. The mean bond length averages each kind of bond's median. The formation energy is from the elements' crystals and molecules, whose runs had their own cutoff and k-meshes, with no correction. The electrons' responses are plain r²SCAN's. The spectrum is of independent electrons on a finer mesh, with the empty bands raised by HSE06's shift. Tauc's line is fitted where α is 30,000 to 200,000 per cm, and no gap is given where it ends well below the cells' lowest transitions. The index is at 633 nm, from ε∞ in a finite field, with that spectrum's dispersion.", "check_against_measurements": {"summary": "Against measurements on dense films and bulk glasses of oxides and oxynitrides, this method's mean error, and its root-mean-square error in a change, were: density 1% low and 5% (45 cases); Young's modulus 18% low and 21% (29 cases); index 1% high and 3% (34 cases); dielectric constant κ 3% low and 37% (76 cases); Tauc gap 13% low and 23% (31 cases, and 1 with no value). Over amorphous materials of all sorts, they were 1% high and 2% for 50 bond lengths, and 1% high and 13% for 53 coordination numbers. No formation energy or thermal conductivity was compared.", "properties": {"density": {"bar": "met", "least_change_taken_as_resolved": "12%"}, "Young's modulus": {"bar": "missed, with an error in a change of 21% (23% among films), against a bar of 11% and 64% for predicting no change", "least_change_taken_as_resolved": "26%"}, "refractive index": {"bar": "missed, with an error in a change of 4.1% among films, against a bar of 3.5% and 19% for predicting no change", "least_change_taken_as_resolved": "7%"}, "dielectric constant κ": {"bar": "missed, with an error in a change of 37% (45% among films), against a bar of 15% and 90% for predicting no change", "least_change_taken_as_resolved": "45%"}, "Tauc gap": {"bar": "missed, with an error in a change of 23%, against a bar of 9% and 39% for predicting no change", "least_change_taken_as_resolved": "26%"}, "mean bond length": {"bar": "missed, with an error in a change of 2.7% among films, against a bar of 2% and 22% for predicting no change", "least_change_taken_as_resolved": "4%"}, "mean coordination number": {"bar": "missed, with an error in a change of 13% (15% among films), against a bar of 10% and 69% for predicting no change", "least_change_taken_as_resolved": "17%"}}}, "atoms_in_the_cell": {"Al": 18, "B": 10, "Ba": 8, "O": 58, "Si": 4}, "density_g_per_cm3": 3.368, "youngs_modulus_gpa": 67.024, "mean_coordination": 4.7, "mean_bond_length_angstrom": 2.067, "formation_energy_ev_per_atom": -3.093, "bulk_modulus_gpa": 52.089, "shear_modulus_gpa": 26.068, "failures": [], "structure_from_the_learned_potential": {"cubic_cell_side_angstrom": 11.036, "positions_angstrom": {"Al": [[10.464, 9.461, 6.04], [1.362, 4.164, 5.776], [7.419, 9.09, 1.825], [1.931, 1.144, 8.758], [1.112, 0.317, 2.914], [7.624, 0.863, 7.31], [1.231, 7.085, 4.962], [4.605, 7.358, 9.112], [6.951, 6.281, 0.14], [3.131, 3.62, 3.454], [8.699, 9.407, 8.613], [4.767, 8.169, 1.311], [5.586, 0.159, 1.912], [7.157, 3.759, 6.672], [10.302, 8.649, 3.188], [7.65, 9.423, 4.991], [10.176, 5.642, 3.906], [0.833, 2.813, 10.619]], "B": [[1.722, 3.916, 8.533], [7.666, 5.168, 4.15], [6.783, 3.335, 10.02], [3.523, 7.189, 2.941], [2.465, 6.123, 7.578], [5.351, 1.732, 6.365], [4.783, 1.445, 4.045], [6.34, 8.359, 7.305], [6.394, 4.992, 9.016], [5.655, 4.909, 2.451]], "Ba": [[9.812, 5.822, 8.783], [8.785, 1.808, 4.461], [9.178, 0.857, 0.018], [1.837, 9.095, 0.342], [5.673, 10.803, 9.774], [3.434, 9.601, 5.479], [3.607, 4.905, 0.082], [4.867, 5.995, 5.461]], "O": [[7.98, 4.464, 5.278], [0.925, 4.254, 9.582], [7.132, 2.162, 10.44], [5.663, 3.034, 6.103], [4.332, 4.6, 2.611], [10.716, 3.16, 0.804], [1.703, 4.878, 7.481], [0.455, 1.395, 9.687], [4.279, 8.288, 10.513], [5.914, 1.086, 3.375], [0.717, 2.562, 5.893], [5.604, 3.791, 9.384], [6.508, 7.84, 0.944], [0.269, 5.499, 5.329], [10.604, 0.201, 5.976], [1.763, 0.425, 4.548], [9.211, 9.223, 10.294], [4.516, 9.812, 1.815], [1.621, 3.728, 2.585], [0.349, 9.839, 2.564], [9.84, 8.748, 7.503], [2.724, 7.134, 4.031], [0.895, 8.722, 5.479], [4.652, 1.026, 5.398], [5.822, 1.046, 7.457], [7.781, 10.926, 5.869], [1.916, 0.426, 7.166], [8.497, 6.11, 3.689], [10.128, 4.034, 3.232], [2.137, 0.455, 1.494], [3.233, 6.273, 8.684], [0.012, 7.429, 10.915], [7.069, 10.652, 1.055], [2.482, 2.649, 0.166], [4.858, 7.39, 3.112], [2.378, 6.893, 6.514], [4.678, 1.23, 0.776], [5.864, 6.217, 9.681], [8.606, 6.705, 10.854], [9.163, 8.495, 1.731], [7.572, 4.562, 9.926], [2.888, 4.297, 5.027], [3.157, 7.215, 1.603], [9.379, 9.06, 4.653], [10.938, 1.609, 2.842], [7.125, 8.623, 8.381], [6.768, 5.163, 7.667], [6.123, 5.168, 1.211], [2.433, 2.816, 8.38], [4.984, 8.109, 7.569], [2.984, 0.382, 9.983], [8.237, 0.047, 8.699], [3.744, 2.025, 3.443], [6.438, 4.839, 3.589], [8.238, 2.474, 7.057], [6.698, 8.312, 5.997], [0.027, 7.092, 3.463], [7.003, 9.45, 3.424]], "Si": [[1.003, 0.952, 5.898], [0.134, 3.163, 2.368], [9.585, 7.945, 0.188], [3.117, 1.177, 0.431]]}}, "structure_relaxed_by_dft": {"cubic_cell_side_angstrom": 11.044, "positions_angstrom": {"Al": [[10.477, 9.464, 6.047], [1.367, 4.165, 5.782], [7.422, 9.087, 1.829], [1.944, 1.151, 8.764], [1.106, 0.313, 2.916], [7.626, 0.851, 7.321], [1.239, 7.093, 4.96], [4.599, 7.366, 9.116], [6.958, 6.279, 0.124], [3.128, 3.644, 3.454], [8.711, 9.412, 8.627], [4.771, 8.181, 1.296], [5.597, 0.163, 1.914], [7.164, 3.757, 6.673], [10.304, 8.648, 3.183], [7.66, 9.417, 4.997], [10.192, 5.646, 3.909], [0.831, 2.828, 10.629]], "B": [[1.735, 3.922, 8.534], [7.68, 5.172, 4.149], [6.776, 3.34, 10.044], [3.529, 7.198, 2.934], [2.464, 6.128, 7.575], [5.35, 1.726, 6.377], [4.78, 1.451, 4.058], [6.357, 8.357, 7.317], [6.387, 4.997, 9.027], [5.657, 4.926, 2.45]], "Ba": [[9.823, 5.844, 8.777], [8.804, 1.801, 4.48], [9.189, 0.864, 11.037], [1.838, 9.111, 0.322], [5.67, 10.812, 9.789], [3.432, 9.597, 5.494], [3.605, 4.91, 0.085], [4.875, 6.012, 5.455]], "O": [[7.984, 4.458, 5.279], [0.935, 4.266, 9.588], [7.133, 2.167, 10.468], [5.667, 3.031, 6.107], [4.329, 4.622, 2.618], [10.722, 3.174, 0.806], [1.705, 4.883, 7.479], [0.46, 1.418, 9.683], [4.282, 8.305, 10.514], [5.912, 1.079, 3.389], [0.726, 2.559, 5.897], [5.597, 3.791, 9.395], [6.512, 7.848, 0.928], [0.276, 5.503, 5.33], [10.614, 0.194, 5.978], [1.763, 0.417, 4.549], [9.228, 9.23, 10.306], [4.528, 9.826, 1.798], [1.616, 3.734, 2.592], [0.338, 9.844, 2.562], [9.859, 8.759, 7.518], [2.733, 7.155, 4.029], [0.901, 8.726, 5.491], [4.646, 1.02, 5.411], [5.828, 1.039, 7.471], [7.777, 10.918, 5.884], [1.92, 0.418, 7.177], [8.514, 6.123, 3.703], [10.129, 4.036, 3.246], [2.141, 0.452, 1.505], [3.227, 6.28, 8.69], [0.015, 7.423, 10.937], [7.092, 10.665, 1.075], [2.479, 2.652, 0.176], [4.871, 7.393, 3.092], [2.389, 6.904, 6.511], [4.684, 1.238, 0.79], [5.854, 6.226, 9.682], [8.609, 6.716, 10.848], [9.165, 8.49, 1.735], [7.56, 4.579, 9.953], [2.89, 4.322, 5.029], [3.159, 7.228, 1.591], [9.394, 9.066, 4.656], [10.945, 1.608, 2.842], [7.142, 8.619, 8.397], [6.776, 5.154, 7.677], [6.123, 5.181, 1.206], [2.451, 2.822, 8.385], [4.99, 8.12, 7.577], [2.988, 0.386, 10.003], [8.24, 0.041, 8.712], [3.749, 2.053, 3.461], [6.447, 4.856, 3.586], [8.238, 2.462, 7.062], [6.723, 8.298, 6.01], [0.031, 7.098, 3.466], [7.007, 9.434, 3.433]], "Si": [[1.008, 0.945, 5.905], [0.127, 3.166, 2.374], [9.594, 7.948, 0.193], [3.119, 1.18, 0.443]]}}, "run_times": ["melt and quench on the learned potential PET-MAD-S 1.6 (with VASP's single points, to correct its pressure), 6 runs (97 to 102 atoms): 6,298 to 9,281 s each on 4 vCPUs (AMD EPYC).", "r²SCAN+rVV10 relaxation in VASP, 6 runs (97 to 102 atoms): 305 to 1,896 s each on 16 vCPUs (AMD EPYC, Intel Xeon).", "r²SCAN response to a field in VASP, 4 runs (97 to 100 atoms): 1,026 to 2,174 s each on 16 vCPUs (AMD EPYC, Intel Xeon).", "r²SCAN+rVV10 force constants in VASP, 4 runs (97 to 100 atoms): 617 to 788 s each on 16 vCPUs (AMD EPYC).", "r²SCAN+rVV10 elastic constants in VASP, 6 runs (97 to 102 atoms): 808 to 1,312 s each on 16 vCPUs (AMD EPYC).", "HSE06 levels in VASP, 4 runs (97 to 100 atoms): 139 to 230 s each on 16 vCPUs (AMD EPYC, Intel Xeon).", "r²SCAN optical spectrum in VASP, 4 runs (97 to 100 atoms): 572 to 732 s each on 16 vCPUs (AMD EPYC)."]}